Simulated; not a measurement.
{"formula": "HfSi2O6", "space_group": "C2/c", "property": "electronic permittivity and Born charges", "method": {"name": "HSE06 perturbation theory, with the ions held, on the structure from r²SCAN", "program": "dft", "known_error": "In our tests of HSE06 on 19 crystals without moments, the electronic permittivity was typically 2% from the measured one, and at worst 35% too low."}, "notes": ["The indices and the reflectance, at normal incidence, hold well below the gap and above the vibrations, and the polarisability is by Clausius and Mossotti's relation. A single permittivity is a mean over directions, and the single index and the reflectance follow from the mean electronic permittivity. The principal indices are listed lowest first, and the birefringence is their spread.", "Tensors have x along a and y in the plane of a and b, and a Born tensor is that of the atom at its site's listed position, with a row for each direction of the field. An element's sites are numbered in the structure's order.", "The structure's stability wasn't tested in HSE06.", "The values leave out spin–orbit coupling.", "The remaining notes are on the crystal's structure and ground state.", "The gap in r²SCAN is typically 20 to 30% too narrow, by our tests."], "structure": {"cell": {"a": 9.849, "b": 9.137, "c": 5.371, "beta": 109.33}, "sites": [["Hf", "4e", 0, 0.115, 0.25], ["Si", "8f", 0.2007, 0.4198, 0.2427], ["O", "8f", 0.1218, 0.0649, 0.6413], ["O", "8f", 0.1443, 0.2534, 0.212], ["O", "8f", 0.1441, 0.4996, 0.9589]], "relaxed_in": "r²SCAN", "starting_structure": "a calculated one from the Alexandria database"}, "values": {"electronic_permittivity": 2.83, "refractive_index": 1.68, "principal_refractive_indices": [1.655, 1.69, 1.697], "birefringence": 0.042, "reflectance_below_the_gap": 0.065, "electronic_polarisability_Å3_per_formula_unit": 10.3, "electronic_permittivity_tensor": [[2.87, 0, 0.04], [0, 2.86, 0], [0.04, 0, 2.75]], "born_charges_e": [{"site": "Hf", "mean": 4.69, "tensor": [[5.01, 0, 0.13], [0, 4.79, 0], [-0.02, 0, 4.26]]}, {"site": "Si", "mean": 3.58, "tensor": [[3.51, 0.84, 0.03], [0.37, 3.62, 0.04], [0.12, 0.1, 3.62]]}, {"site": "O1", "mean": -2.09, "tensor": [[-2.34, -0.55, -0.44], [-0.5, -1.63, 0.45], [-0.35, 0.45, -2.31]]}, {"site": "O2", "mean": -2.04, "tensor": [[-2.18, -1.29, 0.02], [-1.24, -2.8, 0], [-0.02, -0.12, -1.13]]}, {"site": "O3", "mean": -1.79, "tensor": [[-1.49, -0.26, 0.33], [-0.25, -1.58, 0.76], [0.25, 0.72, -2.32]]}]}, "ground_state": {"method": "r²SCAN", "program": "dft", "energy_above_hull_meV_per_atom": 50, "magnetic_order": "none"}, "run_times": {"this_property": ["HSE06 single point (18 atoms, 12 k-points): 14 s on 16 vCPUs (Intel Xeon).", "HSE06 DFPT permittivity and Born charges with their ground state (18 atoms, 12 k-points): 2.3 min on 16 vCPUs (AMD EPYC).", "Together these used 40 vCPU-minutes."]}}